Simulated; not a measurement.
{"formula": "LaAc2CuS5", "space_group": "Cmc2_1", "property": "Bader charges", "method": {"name": "r²SCAN, with Bader's analysis of the density", "program": "our DFT code", "known_error": "In our tests on over 100 crystals, our DFT code's and VASP's mean charges of an element differed by 0.01 e in the median, and by about 0.3 e at most, in perchlorates, where our DFT code's match a calculation with all the electrons."}, "notes": ["Sites are numbered by element in the order of the structure's list, and are given only where an element's atoms differ by 0.05 e or more.", "A Bader charge is not an oxidation state: in a salt it's usually smaller, and in an alloy it also counts how the atoms share the space.", "Our own script averages the atoms' charges, and gives any maximum of the density on a bond between two like atoms of a non-metal or metalloid to those atoms.", "The values leave out spin–orbit coupling.", "The remaining notes are on the crystal's structure and ground state.", "r²SCAN puts Cu's and Ag's filled d levels too high, so such a compound's gap is typically 0.6 to 1.1 eV too narrow, and can close."], "structure": {"cell": {"a": 4.128, "b": 17.108, "c": 12.567}, "sites": [["La", "4a", 0, 0.1751, 0], ["Cu", "4a", 0, 0.4535, 0.3909], ["Ac", "4a", 0, 0.112, 0.6645], ["Ac", "4a", 0, 0.1234, 0.3182], ["S", "4a", 0, 0.0127, 0.973], ["S", "4a", 0, 0.2968, 0.6604], ["S", "4a", 0, 0.3196, 0.3374], ["S", "4a", 0, 0.3432, 0.9918], ["S", "4a", 0, 0.4902, 0.7242]], "relaxed_in": "r²SCAN", "starting_structure": "a calculated one from the Alexandria database"}, "values": {"mean_charges_e": {"La": 1.88, "Cu": 0.42, "Ac": 2.08, "S": -1.29}, "charges_of_unlike_sites_e": {"S1": -1.16, "S2": -1.35, "S3": -1.29, "S4": -1.37, "S5": -1.28}, "mean_basin_volumes_Å3": {"La": 20.9, "Cu": 13.8, "Ac": 24.0, "S": 27.9}}, "ground_state": {"method": "r²SCAN", "program": "our DFT code", "energy_above_hull_meV_per_atom": 18, "magnetic_order": "none"}, "run_times": {"this_property": ["Our DFT code, r²SCAN single point with Bader charges (18 atoms, 120 k-points): 68 s on 16 vCPUs (Intel Xeon)."]}}